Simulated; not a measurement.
{"formula": "ZnCrO4", "space_group": "C2/m", "property": "relaxed structure and formation energy", "method": {"name": "r²SCAN", "program": "dft", "known_error": "On oxides and halides in our tests, it missed measured formation enthalpies by 0.07 eV per atom and volumes by 1% on average. Its competing phases and elements may have used any of our builds. Put on one zero, their energies agreed within 0.13 meV per atom in nine of ten, but about one magnetic run in fifty ended in another state."}, "notes": ["A learned potential took the relaxation's first steps, and DFT finished it. No distortion of lower symmetry was looked for, except any that an order of spins or orbitals brings, so the crystal may be unstable against one.", "The hull is built from a list of measured and predicted phases of these elements, in the same method. Most of those were relaxed by a learned potential and then loosely by DFT, which in a few left the potential's cell as it was.", "In our tests the cohesive energies of 22 transition metals missed by 0.4 eV per atom on average, and a compound carries its elements' errors in proportion.", "A label such as Zn1 counts that element's sites, in the structure's order.", "The formation energy is relative to hcp Zn, antiferromagnetic bcc Cr and O₂ molecules.", "The relaxed crystal is itself among the listed phases, one from the Materials Project.", "The gap in r²SCAN is typically 20 to 30% too narrow, by our tests."], "values": {"formation_energy_eV_per_atom": -1.754, "energy_above_hull_meV_per_atom": 20, "cohesive_energy_eV_per_atom": 4.47, "band_gap_eV": 2.45, "gap_is_direct": true, "least_direct_gap_eV": 2.45, "density_g_per_cm3": 4.1, "volume_Å3_per_atom": 12.25, "magnetic_order": "none", "dimensions_of_bonding": 3, "is_polar": false, "nearest_neighbours_Å": {"Cr–O": 1.61, "Zn–O": 2.0}, "neighbours": {"Zn1 and Zn2": "6 O at 2.00 to 2.15 Å [ZnO₆ octahedron, angles 80 to 100°]", "Cr1 and Cr2": "4 O at 1.61 to 1.73 Å [CrO₄ tetrahedron, angles 107 to 114°]", "O1": "1 Cr at 1.73 Å and 3 Zn (1 at 2.13 and 2 at 2.15 Å)", "O2, O4 and O5": "1 Cr at 1.61 to 1.62 Å and 1 Zn at 2.00 to 2.06 Å (Cr–O–Zn 160 to 164°)", "O3": "1 Cr at 1.68 Å and 2 Zn at 2.07 and 2.10 Å"}, "shortest_distances_of_other_pairs_Å": {"Zn–Zn": 3.22, "Zn–Cr": 3.29}, "lowest_mixture_of_other_formulas": [{"formula": "Zn3Cr2O9", "space_group": "P2_1/m", "share_of_atoms": 0.778, "formation_energy_eV_per_atom": -1.745, "structure_is_by_analogy": true}, {"formula": "Cr5O12", "space_group": "Pbcn", "share_of_atoms": 0.189, "formation_energy_eV_per_atom": -1.969, "structure_is_from": "the Materials Project"}, {"formula": "O2", "space_group": "C2/m", "share_of_atoms": 0.033, "formation_energy_eV_per_atom": -0.028, "structure_is_from": "the Materials Project"}], "energy_above_that_mixture_meV_per_atom": -24}, "structure": {"cell": {"a": 9.915, "b": 9.106, "c": 6.72, "beta": 104.2}, "sites": [["Zn", "4g", 0, 0.1817, 0], ["Zn", "4i", 0.2049, 0, 0.3635], ["Cr", "4h", 0, 0.2553, 0.5], ["Cr", "4i", 0.2757, 0, 0.9103], ["O", "4i", 0.1431, 0, 0.0374], ["O", "4i", 0.2128, 0, 0.6644], ["O", "8j", 0.044, 0.1553, 0.3153], ["O", "8j", 0.1336, 0.3533, 0.6056], ["O", "8j", 0.1358, 0.3518, 0.0223]], "relaxed_in": "r²SCAN", "before_relaxation": {"source": "a calculated one from the Alexandria database", "space_group": "C2/m", "cell": {"a": 10.083, "b": 9.273, "c": 6.829, "beta": 103.99}, "sites": [["Zn", "4g", 0, 0.1815, 0], ["Zn", "4i", 0.2052, 0, 0.3647], ["Cr", "4h", 0, 0.2554, 0.5], ["Cr", "4i", 0.2764, 0, 0.9118], ["O", "4i", 0.1432, 0, 0.0386], ["O", "4i", 0.2146, 0, 0.6662], ["O", "8j", 0.0446, 0.1553, 0.3155], ["O", "8j", 0.133, 0.3535, 0.6055], ["O", "8j", 0.1351, 0.3523, 0.0207]]}}, "notes_on_the_results": {"notes": ["Through its 6 O, Zn1 shares edges with 3 Zn, and corners with 6 Cr. Through its 6 O, Zn2 shares edges with 2 Zn, and corners with 6 Cr. Through its 4 O, each Cr shares corners with 6 Zn.", "The crystal lies 20 meV per atom above another structure of this formula, one from the Materials Project in space group Cmcm. That structure has a formation energy of −1.774 eV per atom and 11.9 Å³ per atom, and is listed with 12 atoms in its primitive cell. On its own mesh of k-points, that structure's gap is 2.2 eV in r²SCAN.", "No moments survive from a start with parallel spins.", "The band gap is direct, at the zone-boundary point k = (1, 0, −0.5). Here k is in the reciprocal axes of the conventional cell."]}, "run_times": {"relaxation_and_ground_state": ["The learned potential PET-OMat, first guess at the structure, which DFT may not use (24 atoms): 13 s on 4 vCPUs (AMD EPYC).", "r²SCAN single point (24 atoms, 36 k-points, spin-polarised): 25 s on 4 vCPUs (AMD EPYC).", "r²SCAN single point (24 atoms, 147 k-points): 10 s on 16 vCPUs (AMD EPYC).", "r²SCAN relaxation (24 atoms, 36 k-points, 6 steps): 9 s on 16 vCPUs (AMD EPYC).", "r²SCAN single point with band energies, 3 runs (24 atoms, 36 k-points): from 8 s (bands at 25 k-points) to 14 s (bands at 87 k-points) on 16 vCPUs (AMD EPYC), summing to 30 s.", "Together these used 16 vCPU-minutes."]}}